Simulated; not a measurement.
{"formula": "YTi2O5", "space_group": "Pmmn", "property": "lattice thermal conductivity", "of": {"temperature_K": 300}, "method": {"name": "harmonic phonons by finite displacements in r²SCAN+U", "program": "Our DFT code for the forces and phonopy 4.13 for the interpolation, with our own scripts for the force constants and sums", "known_error": "In our tests of r²SCAN, 11 of 136 crystals with a measured structure had an imaginary mode, and in 7 crystals whose lowest mode was at 20i to 73i cm⁻¹, VASP's lay within 9 cm⁻¹ of it."}, "notes": ["The electrons are smeared by 0.15 eV, which weakens any anomaly that comes from the Fermi surface.", "r²SCAN can invent an imaginary mode in a magnetic metal: in our test it gave a stable ferromagnet (hcp Co) a large one, in two programs.", "The k-points can move a metal's low modes far: in our tests a denser mesh raised one by half in one metal, and made a large imaginary one real in another.", "The spectrum is that of this magnetic state, and weak moments that the real metal lacks could hide an instability.", "Wavevectors q are in the reciprocal axes of the conventional cell.", "The remaining notes are on the crystal's structure and ground state.", "r²SCAN+U can choose the wrong magnetic order, or give one to a crystal that really has none.", "A U can give moments to a compound with one d electron that really has none, as it does the metal SrVO₃, and VO₂, whose ions really pair."], "caution": "Some of these results are doubtful; see the notes after them.", "structure": {"origin_choice": 2, "cell": {"a": 3.516, "b": 11.726, "c": 4.937}, "sites": [["Y", "2a", 0.25, 0.25, 0.1562], ["Ti", "4e", 0.25, 0.5944, 0.3861], ["O", "2b", 0.25, 0.75, 0.5377], ["O", "4e", 0.25, 0.0794, 0.4361], ["O", "4e", 0.25, 0.6353, 0.0393]], "relaxed_in": "r²SCAN+U (U = 1.4 eV on Ti)", "starting_structure": "a calculated one from the Alexandria database"}, "values": {"conductivity_W_per_m_K": null}, "ground_state": {"method": "r²SCAN+U", "program": "our DFT code", "energy_above_hull_meV_per_atom": 87, "magnetic_order": "ferromagnetic", "kind_of_order_is_decided_in_this_method": false}, "notes_on_the_results": {"notes": ["No conductivity was calculated, since the Boltzmann equation needs every phonon to be real.", "The imaginary modes weren't calculated again with more k-points, although too few can make one where the bands are steep.", "There are imaginary modes at 8 of the 8 wavevectors that were calculated. The lowest calculated mode is 735i cm⁻¹ at q = (0, 0, 1/2). It has 90% of its kinetic energy on O. O moves furthest. So the crystal, as calculated, would distort at 0 K.", "With a Hubbard U, so large an imaginary mode probably means that the electrons' calculated state is itself unstable, or nearly so, to an order of charges or orbitals that its cell or symmetry leaves out. It then doesn't show that the real crystal distorts. So none of its frequencies counts as a value.", "The remaining notes are on the crystal's structure and ground state.", "The magnetic order is undecided, since the lowest states are too close to rank with confidence.", "The crystal comes out as a metal with its U, which suits insulators: a U favours moments, and an order of charges or orbitals that would open a gap can be missed."]}, "run_times": {"this_property": ["Our DFT code, r²SCAN+U single point, 67 runs (spin-polarised): from 15 s (16 atoms, 192 k-points) to 4.0 min (32 atoms, 96 k-points) on 16 vCPUs, summing to 2.4 h.", "phonopy, phonon spectrum and thermal properties from given force constants (16 atoms): 2 s on 4 vCPUs (AMD EPYC).", "phonopy, phonon density of states from given force constants (16 atoms): 2 s on 4 vCPUs (AMD EPYC).", "Together these used 39 vCPU-hours."]}}